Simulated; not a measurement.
{"formula": "Ba2Cu", "space_group": "I4/mmm", "property": "optical response and colour of a metal", "method": {"name": "r²SCAN+rVV10", "program": "dft", "known_error": "In our tests on 21 metals, its reflectance near 633 nm missed the measured one by 4 percentage points in the median, but by 19 to 28 in copper, TiN and AuAl₂, and in an earlier test by 38 in VN."}, "notes": ["The spectrum is that of independent particles, without local fields or spin–orbit coupling. The free electrons' damping isn't calculated, but taken as 0.1 eV. The transitions between bands are smeared by 0.1 eV, and their lifetimes, which would smooth peaks and dips, are left out.", "A reflectance is a flat surface's at normal incidence, and the colour is that of its mirror reflection in daylight. They and ε are means over polarisations. The film is free-standing and has that mean ε, and the sunlight is AM1.5G. The sphere is far smaller than the wavelength, and a value for a range is a mean over photon energy. The dip is the lowest clear local minimum from 390 to 750 nm, and its place is only rough.", "r²SCAN+rVV10 puts the filled d bands of Cu too high, so any transitions from them begin too low, in a true metal by some tenths of an eV. Local fields would change ε most for light polarised perpendicular to its layers.", "The lowest plasmon is taken as the first energy at which ε₁ rises through zero with an ε₂ under 2, or under 5 if that zero is sharp. The strongest peak of energy loss can lie far higher."], "caution": "The crystal's structure or ground state is in some doubt; see the notes after the results.", "structure": {"cell": {"a": 3.957, "c": 14.941}, "sites": [["Ba", "4e", 0, 0, 0.377], ["Cu", "2a", 0, 0, 0]], "relaxed_in": "r²SCAN+rVV10", "starting_structure": "a calculated one from the Alexandria database"}, "values": {"unscreened_plasma_energy_of_free_electrons_eV": 3.35, "least_unscreened_plasma_energy_over_polarisations_eV": 3.03, "polarisation_of_plasmon_and_onset": "across c", "lowest_plasmon_eV": 7.56, "interband_onset_eV": null, "reflectance_percent": {"450 nm": 36, "550 nm": 38, "633 nm": 50, "650 nm": 54}, "permittivity_at_633_nm": {"ε1": -3.4, "ε2": 6.4}, "dip_in_reflectance": {"wavelength_nm": 470, "reflectance_percent": 35}, "interband_ε2": {"0.5 eV": 25, "0.75 eV": 23, "1 eV": 26, "1.25 eV": 32, "1.5 eV": 16, "2 eV": 6.3, "3 eV": 8.0, "5 eV": 3.3}, "plasmonic_quality_−ε1/ε2_at_633_nm": 0.53, "colour_CIELAB": {"L*": 70, "a*": 7, "b*": 4, "C*": 8}, "sunlight_absorbed_by_an_opaque_piece_percent": 45, "daylight_through_a_10_nm_film_percent": 52, "width_of_hyperbolic_range_eV": 0.0, "absorption_of_a_small_sphere_in_water_um2_per_um3": {"400 to 700 nm": 32, "700 to 1350 nm": 7.1}, "mean_interband_ε2_from_800_to_2500_nm": 24}, "ground_state": {"method": "r²SCAN+rVV10", "program": "dft", "energy_above_hull_meV_per_atom": 54, "magnetic_order": "none"}, "notes_on_the_results": {"notes": ["The free electrons' plasma energy is 3.35 eV (3.5 across c and 3.0 along c). The plasmon is given for light polarised across c, where the crystal conducts best. That polarisation's ε₁ first rises through zero at 0.86 eV, but with an ε₂ of 22 that is too damped to count as a plasmon. The lowest zero that is sharp, or has little loss, is the plasmon at 7.56 eV. By axis, the lowest plasmons are: 7.56 eV (a zero at 0.86 eV is too damped) across c and 7.40 eV (a zero at 0.59 eV is too damped) along c.", "Up to 8 eV, the mean ε₂ of the transitions between bands has local peaks of 32 at 1.2 eV and 8.9 at 2.9 eV. For light polarised across c, the ε₂ of the transitions between bands is already over 1 at 0.3 eV, the lowest energy that is looked at, so no onset is given. A clear window, in which it stays under 1 just above the plasmon, is looked for only where the plasmon lies under 5 eV.", "At 633 nm, depending on the polarisation, it reflects 48% across c and 54% along c, a contrast of 6 points.", "Between 0.5 and 5 eV, a small sphere of it in water absorbs with its most prominent peak at 4.76 eV, where its cross-section for each volume is 120 μm² per μm³ and ε is −2.2 + 2.7i for the polarisation that absorbs most. The sphere's plasmon needs ε₁ near −3.5 and a small ε₂.", "From 2.25 eV to 2.66 eV, ε₁ is negative for one polarisation and positive for another, and that is the widest of several such stretches. But to count as hyperbolic it has to be larger in size than ε₂ in both, and no such range is 0.05 eV wide. Within that stretch it comes nearest at 2.44 eV, where ε is −2.1 + 7.1i across c and 1.7 + 5.9i along c.", "The remaining notes are on the crystal's structure and ground state.", "Another structure of this formula, one built by analogy with a form of Ca₂Cu, in space group Pnma, lies 38 meV per atom below the crystal."]}, "run_times": {"this_property": ["r²SCAN+rVV10 single point with independent-particle optics (3 atoms, 512 k-points, 63 bands, k·p interpolation between the k-points): 35 s on 4 vCPUs (Intel Xeon)."]}}